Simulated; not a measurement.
{"formula": "Mg3ZnO4", "space_group": "Cm", "property": "orbital make-up of the electronic states", "method": {"name": "r²SCAN, with Löwdin's projections of the states", "program": "our DFT code", "known_error": "In our tests on 61 crystals, our DFT code and VASP agreed within 0.05 eV on a centre and 1 point on a share nine times in ten, but another choice of orbitals often changes a share by 10 to 60% of itself, and typically moves a centre by 0.1 eV, or by 0.3 for an early metal's d and 0.7 for a metal's p."}, "notes": ["Our DFT code projects the states on free atoms' orbitals, made orthogonal by Löwdin's method, and our own script averages over energy, so counts and shares are approximate.", "A shell's centre is the mean energy of the middle 80% of its filled states, over all its element's atoms, and its marks are the means around their 10% and 90% points. Its count includes its share of the bonds, so a formally empty shell has one too.", "What a shell has below the lowest energy that is counted, as in the 2s bands of N, O and F, is left out, so its count can be short.", "In our tests against measurement (in arXiv:1505.05245 and arXiv:2007.11150), r²SCAN put the d states of Zn and Cd 1.6 to 3.2 eV too high.", "Energies are from the valence-band top, and states are counted down to −12 eV, or −17 for Zn 3d. A shell may have gaps between its marks, so its centre is a mean and needn't be a level. Weight in a distant band can pull a mark far out, and the centre too.", "The shares of the highest filled and the lowest empty state are means over any states that are degenerate with them. Those within 0.3 eV can differ, since a flatter band nearby can outweigh that state.", "The remaining notes are on the crystal's structure and ground state.", "The gap in r²SCAN is typically 20 to 30% too narrow, by our tests."], "caution": "Some of these results are doubtful; see the notes after them.", "values": {"filled_shells": {"Zn 3d": {"electrons_per_atom": 9.9, "centre_eV": -3.97, "lower_mark_eV": -4.7, "upper_mark_eV": -1.4}, "O 2p": {"electrons_per_atom": 5.5, "centre_eV": -1.85, "lower_mark_eV": -4.0, "upper_mark_eV": -0.5}}, "shares_within_0.3_eV_of_the_valence_band_top_percent": {"O 2p": 81, "Zn 3d": 17, "the rest": 2}, "shares_within_0.3_eV_of_the_conduction_band_bottom_percent": {"O 2p": 5, "the rest": 95}, "shares_of_the_highest_filled_state_percent": {"O 2p": 84, "Zn 3d": 15, "the rest": 2}, "shares_of_the_lowest_empty_state_percent": {"O 2p": 2, "the rest": 98}}, "structure": {"cell": {"a": 11.656, "b": 3.274, "c": 5.655, "beta": 119}, "sites": [["Mg", "2a", 0, 0, 0], ["Mg", "2a", 0.2488, 0, 0.915], ["Mg", "2a", 0.498, 0, 0.5028], ["Zn", "2a", 0.7461, 0, 0.4172], ["O", "2a", 0.0554, 0, 0.723], ["O", "2a", 0.3032, 0, 0.3046], ["O", "2a", 0.5503, 0, 0.2197], ["O", "2a", 0.8053, 0, 0.8086]], "relaxed_in": "r²SCAN", "starting_structure": "an ordered model of a disordered alloy, made by putting other elements into a structure from the Materials Project or the Crystallography Open Database and relaxing it with the learned potential PET-OMat"}, "ground_state": {"method": "r²SCAN", "program": "our DFT code", "energy_above_hull_meV_per_atom": 82, "magnetic_order": "none"}, "notes_on_the_results": {"notes": ["The rest of the states lies in shells that aren't named, such as most elements' outer s, or in no orbital, as between the atoms. At the conduction-band bottom it is so large that the named shells are a poor description. Most metals' empty p shells aren't projected on, so their neighbours' counts and shares take in part of that weight.", "The remaining notes are on the crystal's structure and ground state.", "Another structure of this formula, one from the Materials Project in space group Pm-3m, lies 60 meV per atom below the crystal."]}, "run_times": {"this_property": ["Our DFT code, r²SCAN single point with density of states (8 atoms, 320 k-points, 3,564-point k-mesh for the density of states): 29 s on 16 vCPUs (AMD EPYC)."]}}